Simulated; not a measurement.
{"formula": "Cu3NbTe4", "space_group": "P-43m", "property": "point defect", "of": {"defect": "interstitial Te"}, "method": {"name": "HSE06 supercell at one k-point, with the atoms held where r²SCAN+rVV10 left them after a search in PBEsol, and corrected for its size", "program": "VASP 6.6.1, with our DFT code for the band gap and the permittivities, and pydefect 0.10.1 for the correction", "known_error": "This sort of defect wasn't checked systematically, but donors' levels deeper than 0.1 eV were 0.3 eV from measured ones on average, and anion vacancies' 0.5 eV."}, "notes": ["Charges from +2 to −2 were calculated, in a supercell of 48 atoms whose images lie 10.2 Å apart. There, at one mean-value k-point, away from Γ, VASP relaxed 20 defect structures with PBEsol, and then, with r²SCAN+rVV10, the best at each charge that the defect held. A relaxation stops, often at its first step in the second functional, once it is predicted to gain under 4 meV more in the first or 8 meV in the second, and that gain is counted. One that runs out of steps may have up to 50 meV left. The size correction (after Kumagai and Oba) uses a static permittivity of 9.8.", "Each charge's spin was chosen at a k-point that splits degenerate levels, and in PBEsol unless another came close there, so a higher one may be the true one. Only its likeliest places were calculated, so a lower one may have been missed. Only the nearest neighbours are listed, so longer bonds may be left out.", "The remaining notes are on the crystal's structure and ground state.", "r²SCAN+rVV10 puts Cu's and Ag's filled d levels too high, so such a compound's gap is typically 0.6 to 1.1 eV too narrow, and can close."], "caution": "Some of these results are doubtful; see the notes after them.", "values": {"host_band_gap_eV": 1.52, "stable_charges": [2, 1, 0, -1], "transition_levels": [{"charges": "+2/+1", "above_valence_band_eV": 0.09, "below_conduction_band_eV": 1.43}, {"charges": "+1/0", "above_valence_band_eV": 0.55, "below_conduction_band_eV": 0.97}, {"charges": "0/-1", "above_valence_band_eV": 1.41, "below_conduction_band_eV": 0.11}]}, "structure": {"cell": {"a": 5.906}, "sites": [["Cu", "3c", 0, 0.5, 0.5], ["Nb", "1b", 0.5, 0.5, 0.5], ["Te", "4e", 0.2408, 0.2408, 0.2408]], "relaxed_in": "r²SCAN+rVV10", "starting_structure": "a calculated one from the Materials Project"}, "ground_state": {"method": "r²SCAN+rVV10", "program": "our DFT code", "energy_above_hull_meV_per_atom": 0, "magnetic_order": "none"}, "notes_on_the_results": {"notes": ["VASP then ran HSE06 on four of the defect's structures and on the perfect cell, with the atoms held. Those are the states that were stable in r²SCAN or might become so, and the hybrid hasn't tested any other charge. The valence-band top is the perfect cell's highest level, moved by r²SCAN's step from its k-point to the true top, and the gap of 1.5 eV is HSE06's by our DFT code. These values leave out spin–orbit coupling, which narrows the ground state's gap by 0.08 eV.", "As the Fermi level rises through the gap, the defect's charge goes from +2 to +1, then 0, then −1. (+2/+1) lies 0.09 eV above the valence-band top and 1.43 eV below the conduction-band bottom. (+1/0) lies 0.55 eV above the valence-band top and 0.97 eV below the conduction-band bottom. (0/−1) lies 1.41 eV above the valence-band top and 0.11 eV below the conduction-band bottom.", "Counting from the valence-band top, the study from r²SCAN+rVV10's energies, in the same gap, has (+2/+1) at 0.25 eV; (+1/0) at 0.54 eV; (0/−1) at 1.41 eV. Not all of that study's levels are settled.", "At a charge of −1, with one unpaired electron and 75% of the atoms' spin on two Nb, it has 1 Cu at 2.45 Å, 2 Te at 2.87 Å and 2 Nb at 3.05 to 3.09 Å, and one Cu atom has moved 1.0 Å away from it. At a charge of 0, it has 1 Cu at 2.48 Å, 2 Te at 2.85 Å and 2 Nb at 3.10 to 3.14 Å, and one Cu atom has moved 1.0 Å away from it. At a charge of +1, with one unpaired electron and 44% of the atoms' spin on two Te and one Cu, it has 2 Cu at 2.52 to 2.74 Å, 1 Te at 2.70 Å and 1 Nb at 2.85 Å, and one Te atom has moved 1.3 Å away from it. At a charge of +2, it has 2 Cu at 2.55 to 2.67 Å, 1 Te at 2.70 Å and 1 Nb at 2.88 Å, and one Te atom has moved 1.3 Å away from it.", "That near the valence-band top, and at so high a charge, (+2/+1) may not lie in the gap at all, given the error of the correction for the cell's size.", "The level (0/−1) lies so near the conduction-band bottom that the charge −1 may not be stable."]}, "run_times": {"this_property": ["Our DFT code, r²SCAN single point, 2 runs (8 atoms): 13 s (256 k-points) and 15 s (54 k-points) on 4 vCPUs.", "Our DFT code, r²SCAN single point with band energies, 3 runs (8 atoms): from 7 s (54 k-points, bands at 19 k-points) to 11 s (5×5×5 k-mesh, bands at 4 k-points) on 4 vCPUs (Intel Xeon), summing to 26 s.", "Our DFT code, HSE06 single point with band energies (8 atoms, 5×5×5 k-mesh, bands at 5 k-points): 77 s on 16 vCPUs (AMD EPYC).", "Our DFT code, r²SCAN DFPT Γ-point phonons, permittivity and Born charges with their ground state (8 atoms, 5×5×5 k-mesh, further k-points of its own for the field's response): 90 s on 16 vCPUs (AMD EPYC).", "pydefect, finite-size charge corrections, 22 runs: 2 to 4 s each on 4 vCPUs, summing to 55 s.", "Its runs, timed or not, include those on the perfect crystal, and the semilocal search for the defect's structures."]}}